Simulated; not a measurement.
{"formula": "NiScGaO4", "space_group": "Imma", "property": "infrared spectrum", "method": {"name": "r²SCAN+U (U = 2.4 eV on Ni), from the harmonic vibrations at Γ and the Born charges, with those charges from Berry phases, and with the electronic permittivity in HSE06", "program": "dft", "known_error": "In our tests of r²SCAN on 200 measured infrared and Raman lines of 41 crystals, half of the frequencies were within 1.6% and nine in ten within 7%, soft ones worst, but no intensity was compared with a measurement; none of those tests was on a magnet."}, "notes": ["In our tests HSE06's electronic permittivity was 5% below the measured one in MnO, and 7 to 25% below PBEsol+U's in four oxides.", "By symmetry, the optical modes are 5Ag + 2B1g + 4B2g + 4B3g, seen in Raman spectra alone; 8B1u + 6B2u + 6B3u, seen in infrared spectra alone; and 4Au, seen in neither.", "Only a few kinds of bond are examined in naming a mode's motion, so it may also stretch others.", "The lines are at their harmonic, transverse frequencies. Stability away from Γ wasn't calculated. Intensities are areas, averaged over directions and for a mole of the formula as it's written. A relative one has the largest as 100, and is null where symmetry forbids the line. Brackets give the direction of the field that is absorbed. Only the main shares of the kinetic energy are given.", "The remaining notes are on the crystal's structure and ground state.", "In our tests on oxides of divalent Mn or Ni, the gap in r²SCAN with a U was mostly too narrow, by up to 1.8 eV.", "r²SCAN+U can choose the wrong magnetic order, or give one to a crystal that really has none."], "values": {"infrared_active_lines": 20, "strongest_line_cm-1": 386, "its_intensity_km_per_mol": 1311, "total_intensity_km_per_mol": 5278, "highest_polar_longitudinal_frequency_cm-1": 733, "lines": [{"frequency_cm-1": 145, "symmetry": "B2u (∥ b)", "relative_intensity": 0, "raman_active": false, "kinetic_energy": "Sc 56%, Ni 25%"}, {"frequency_cm-1": 148, "symmetry": "Au", "relative_intensity": null, "raman_active": false, "kinetic_energy": "Ni 48%, Sc 41%"}, {"frequency_cm-1": 156, "symmetry": "B3u (∥ a)", "relative_intensity": 1, "raman_active": false, "kinetic_energy": "Ni 68%, Sc 18%"}, {"frequency_cm-1": 181, "symmetry": "B3u (∥ a)", "relative_intensity": 3, "raman_active": false, "kinetic_energy": "Ni 57%, Ga 27%, O 15%"}, {"frequency_cm-1": 186, "symmetry": "B2u (∥ b)", "relative_intensity": 0, "raman_active": false, "kinetic_energy": "Sc 54%, Ga 25%, O 15%"}, {"frequency_cm-1": 191, "symmetry": "B3g", "relative_intensity": null, "raman_active": true, "kinetic_energy": "Ga 80%, O 20%"}, {"frequency_cm-1": 198, "symmetry": "B1u (∥ c)", "relative_intensity": 0, "raman_active": false, "kinetic_energy": "Ni 43%, Ga 30%"}, {"frequency_cm-1": 199, "symmetry": "Ag", "relative_intensity": null, "raman_active": true, "kinetic_energy": "Ga 82%, O 18%"}, {"frequency_cm-1": 214, "symmetry": "B2g", "relative_intensity": null, "raman_active": true, "kinetic_energy": "Ga 81%, O 19%"}, {"frequency_cm-1": 227, "symmetry": "Au", "relative_intensity": null, "raman_active": false, "kinetic_energy": "Ni 49%, Sc 48%"}, {"frequency_cm-1": 233, "symmetry": "B1u (∥ c)", "relative_intensity": 3, "raman_active": false, "kinetic_energy": "Ni 66%, Sc 21%"}, {"frequency_cm-1": 310, "symmetry": "B1g", "relative_intensity": null, "raman_active": true, "kinetic_energy": "O 100%"}, {"frequency_cm-1": 316, "symmetry": "B2u (∥ b)", "relative_intensity": 14, "raman_active": false, "kinetic_energy": "Ni 42%, O 30%, Sc 16%"}, {"frequency_cm-1": 327, "symmetry": "B2g", "relative_intensity": null, "raman_active": true, "kinetic_energy": "O 93%"}, {"frequency_cm-1": 340, "symmetry": "B1u (∥ c)", "relative_intensity": 5, "raman_active": false, "kinetic_energy": "Ni 51%, Sc 21%, O 15%"}, {"frequency_cm-1": 348, "symmetry": "Ag", "relative_intensity": null, "raman_active": true, "kinetic_energy": "O 94%"}, {"frequency_cm-1": 351, "symmetry": "B3u (∥ a)", "relative_intensity": 0, "raman_active": false, "kinetic_energy": "O 39%, Ni 24%, Sc 20%"}, {"frequency_cm-1": 357, "symmetry": "B3u (∥ a)", "relative_intensity": 59, "raman_active": false, "kinetic_energy": "O 72%, Ni 25%"}, {"frequency_cm-1": 365, "symmetry": "B3g", "relative_intensity": null, "raman_active": true, "kinetic_energy": "O 95%"}, {"frequency_cm-1": 366, "symmetry": "B1u (∥ c)", "relative_intensity": 69, "raman_active": false, "kinetic_energy": "O 58%, Sc 30%"}, {"frequency_cm-1": 383, "symmetry": "Au", "relative_intensity": null, "raman_active": false, "kinetic_energy": "O 90%"}, {"frequency_cm-1": 386, "symmetry": "B2u (∥ b)", "relative_intensity": 100, "raman_active": false, "kinetic_energy": "O 63%, Sc 28%"}, {"frequency_cm-1": 397, "symmetry": "B1g", "relative_intensity": null, "raman_active": true, "kinetic_energy": "O 100%"}, {"frequency_cm-1": 406, "symmetry": "B3u (∥ a)", "relative_intensity": 3, "raman_active": false, "kinetic_energy": "O 51%, Sc 35%"}, {"frequency_cm-1": 410, "symmetry": "B2u (∥ b)", "relative_intensity": 2, "raman_active": false, "kinetic_energy": "O 67%, Sc 22%"}, {"frequency_cm-1": 445, "symmetry": "B1u (∥ c)", "relative_intensity": 9, "raman_active": false, "kinetic_energy": "Sc 72%, O 21%"}, {"frequency_cm-1": 470, "symmetry": "B1u (∥ c)", "relative_intensity": 1, "raman_active": false, "kinetic_energy": "O 82%"}, {"frequency_cm-1": 474, "symmetry": "Au", "relative_intensity": null, "raman_active": false, "kinetic_energy": "O 97%"}, {"frequency_cm-1": 476, "symmetry": "B2g", "relative_intensity": null, "raman_active": true, "kinetic_energy": "O 95%"}, {"frequency_cm-1": 487, "symmetry": "Ag", "relative_intensity": null, "raman_active": true, "kinetic_energy": "O 93%"}, {"frequency_cm-1": 495, "symmetry": "B3g", "relative_intensity": null, "raman_active": true, "kinetic_energy": "O 88%"}, {"frequency_cm-1": 561, "symmetry": "B1u (∥ c)", "relative_intensity": 47, "raman_active": false, "kinetic_energy": "O 88%", "motion": "stretches Ga–O"}, {"frequency_cm-1": 568, "symmetry": "B2u (∥ b)", "relative_intensity": 26, "raman_active": false, "kinetic_energy": "O 89%", "motion": "stretches Ga–O"}, {"frequency_cm-1": 574, "symmetry": "B3u (∥ a)", "relative_intensity": 59, "raman_active": false, "kinetic_energy": "O 87%", "motion": "stretches Ga–O"}, {"frequency_cm-1": 590, "symmetry": "Ag", "relative_intensity": null, "raman_active": true, "kinetic_energy": "O 95%", "motion": "stretches Ga–O"}, {"frequency_cm-1": 597, "symmetry": "B2g", "relative_intensity": null, "raman_active": true, "kinetic_energy": "O 93%", "motion": "stretches Ga–O"}, {"frequency_cm-1": 618, "symmetry": "B3g", "relative_intensity": null, "raman_active": true, "kinetic_energy": "O 97%", "motion": "stretches Ga–O"}, {"frequency_cm-1": 681, "symmetry": "B1u (∥ c)", "relative_intensity": 0, "raman_active": false, "kinetic_energy": "O 95%", "motion": "stretches Ga–O"}, {"frequency_cm-1": 719, "symmetry": "Ag", "relative_intensity": null, "raman_active": true, "kinetic_energy": "O 100%", "motion": "stretches Ga–O"}]}, "structure": {"cell": {"a": 5.93, "b": 6.087, "c": 8.394}, "sites": [["Ni", "4c", 0.25, 0.25, 0.25], ["Sc", "4a", 0, 0, 0], ["Ga", "4e", 0, 0.25, 0.6269], ["O", "8h", 0, 0.0063, 0.2493], ["O", "8i", 0.2421, 0.25, 0.0017]], "relaxed_in": "r²SCAN+U (U = 2.4 eV on Ni)", "starting_structure": "a calculated one from the Alexandria database"}, "ground_state": {"method": "r²SCAN+U", "program": "dft", "energy_above_hull_meV_per_atom": 29, "magnetic_order": "antiferromagnetic"}, "notes_on_the_results": {"notes": ["The Born charges, as means over directions and each element's atoms, are 1.89 for Ni, 3.83 for Sc, 3.16 for Ga and −2.22 for O. A line's dipole needn't follow from the mean Born charges, since their principal values run from −2.77 to −1.74 for O."]}, "run_times": {"this_property": ["r²SCAN+U finite-difference Γ-point phonons with their ground state (28 atoms, 72 k-points, spin-polarised): 13 min on 16 vCPUs (Intel Xeon).", "r²SCAN+U single point with Berry-phase polarisation, 16 runs (28 atoms, 100 k-points, spin-polarised): 31 s to 1.7 min each on 16 vCPUs (Intel Xeon), summing to 19 min.", "HSE06 single point (28 atoms, 3×3×3 k-mesh, spin-polarised): 94 s on 16 vCPUs (Intel Xeon).", "HSE06 DFPT permittivity and Born charges with their ground state (28 atoms, 3×3×3 k-mesh, further k-points of its own for the field's response, spin-polarised): 11 min on 32 vCPUs (Intel Xeon).", "Together these used 15 vCPU-hours."]}}